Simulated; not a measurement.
{"formula": "Cs2Ca2Be3F12", "space_group": "P2_13", "property": "band gap", "method": {"name": "HSE06, without phonons or spin–orbit coupling, but for the values that name the coupling", "program": "dft"}, "values": {"band_gap_eV": 9.43, "gap_type": "direct", "valence_top_at": "Γ", "conduction_bottom_at": "Γ", "least_direct_gap_eV": 9.43, "band_gap_with_spin_orbit_eV": 9.43}, "structure": {"cell": {"a": 10.644}, "sites": [["Cs", "4a", 0.0633, 0.0633, 0.0633], ["Cs", "4a", 0.2944, 0.2944, 0.2944], ["Ca", "4a", 0.5808, 0.5808, 0.5808], ["Ca", "4a", 0.8424, 0.8424, 0.8424], ["Be", "12b", 0.0311, 0.7382, 0.1247], ["F", "12b", 0.0032, 0.1004, 0.3475], ["F", "12b", 0.022, 0.9429, 0.7926], ["F", "12b", 0.012, 0.8175, 0.246], ["F", "12b", 0.0801, 0.169, 0.7496]], "relaxed_in": "r²SCAN", "starting_structure": "a measured one from the Crystallography Open Database"}, "ground_state": {"method": "r²SCAN", "program": "dft", "energy_above_hull_meV_per_atom": 0, "band_gap_eV": 8.09, "magnetic_order": "none"}, "notes_on_the_results": {"notes": ["Spin–orbit coupling doesn't change the gap in r²SCAN on this structure, and so is taken not to change HSE06's."], "on_the_method": {"known_error": "In our tests on 19 halides to which it gave over 6 eV, HSE06 was 2 eV narrower than the measured gap on average."}}, "run_times": {"this_property": ["HSE06 single point with band energies (76 atoms, 4 k-points, bands at 3 k-points): 43 s on 32 vCPUs (AMD EPYC).", "r²SCAN+SOC single point with band energies (76 atoms, 3×3×3 k-mesh, with a search for the band edges over many further k-points): 7.8 min on 16 vCPUs (AMD EPYC).", "Together these used 2.5 vCPU-hours.", "Of these, the runs added for a study of the band edges with spin–orbit coupling (methods run: r²SCAN+SOC) used 2.1 vCPU-hours.", "A calculation may also rest on runs that weren't added for it."]}}